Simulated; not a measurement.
{"property": "binding energies and charge levels of a defect pair", "host": "bixbyite Y₂O₃", "formula": "Y2O3", "space_group": "Ia-3", "defect": "Ca on a site of Y next to an interstitial H", "symbol": "Ca_Y–H_i", "method": "The defects' values and the gaps are calculated by DFT, and not measured. The main ones are the hybrid HSE06's, with PBE0's and r²SCAN's beside them where those were obtained. The program is the DFT code, a plane-wave PAW code, at 420 eV, with one mean-value k-point in each supercell. In every functional the cell is held at r²SCAN's lattice, and the host's sites and the distances between them are r²SCAN's. At each charge r²SCAN relaxed many starts in the small cell (sites, bonds made or broken, spins and random moves), and the best of those in the main cell. HSE06 then relaxed the best few at the charges that might be stable, with further starts where a carrier might settle on one atom. PBE0, whose gap is wider, relaxed HSE06's lowest states again. Charged cells have Kumagai and Oba's correction (Phys. Rev. B 89, 195205), by our own code, with the static permittivity. Band edges are the perfect crystal's in the same functional, a hybrid's from a coarse mesh plus r²SCAN's change to a fine one, and they aren't shifted to the measured gap. As a check of the size, r²SCAN's lowest structures were relaxed again in the large cell. There is no spin–orbit coupling, dispersion term or vibrational energy. Each run's spin is collinear and fixed. Open shells with no net spin were tried only on dangling bonds in a covalent crystal, or where some moments had turned over by themselves. Holes on separate anions were mostly tried only with parallel spins, so their net spin is undecided.", "known_error": "Against 60 measured levels of pairs, most of them in Si and none a deep one in an oxide, this method's HSE06 missed by 0.09 eV on average and by at most 0.42, so close levels or spins may be in the wrong order, and 14 of the 60 came out metastable or at or beyond a band's edge. Against 18 measured binding energies HSE06 missed by 0.21 eV on average and by at most 0.74, nearly always binding too strongly. Other functionals' values weren't checked against measurements. Levels in wide-gap oxides and nitrides are probably less sure, since they move with the share of exact exchange. The large cell moved about 95% of r²SCAN's levels and bindings by 0.09 eV or less, though it tends to move a layered host's further. Searching 61 defects again, with three times the random moves, found a lower state in HSE06 for 5 of them, by 0.2 to 0.5 eV, and at 7 of 183 stable charges.", "definitions": "The two parts are nearest neighbours of their kinds of site, and an interstitial lies beside its partner or on an atom beside it. A binding energy is the separate parts' energy less the pair's, so it's positive where they attract. At a fixed charge the parts share it in the cheapest way that their counted states allow, which may leave a hole (h⁺) or an electron (e⁻) to the crystal. At a given Fermi level each has its own stable charge, and electrons come and go at that level. A neutral defect is the lowest of its neutral state and its charged ones with their carriers given to the crystal, at the band's edge or self-trapped. Each charge has the lowest sites, shape and spin that were found for it, so a level may join states on unlike sites. Levels are thermodynamic. Stable charges, structures and unlabelled values are HSE06's. A level at or just beyond an edge is of a localised state, and may lie inside the real gap, above all where HSE06's is too narrow. Another functional's values are for the same charges, from its own valence band, and may lie outside its own gap. They're left out where no such state was obtained in it, or its lowest isn't counted. A state isn't counted if a carrier has over 30% of its weight spread on the far half of the atoms, so shallow, hydrogen-like levels are missing, and such a donor or acceptor shows as charged across the gap. Nor is one in which the host breaks down at an extreme charge, by joining its anions with more holes than the parts bring or by further atoms leaving their sites, though most that have a milder charge's shape do count, as do most pairs with v_O at +2. Such states weren't searched in full. A state's energy is its cell's less the perfect cell's, with its electrons exchanged at the valence band's top and no reservoir for its atoms. Its nearest atoms are in Å from its middle. An atom's moment is the spin in its share of the cell, which can be a neighbour's dangling bond's. A small v is a vacancy.", "notes_with_values_in_HSE06_unless_they_name_another_method": ["Some of these results are doubtful; see the notes after them."], "band_gap_eV": {"HSE06": 5.66, "PBE0": 6.38, "r2SCAN": 4.68}, "binding_energies": {"at_fixed_charge": [{"reaction": "Ca_Y(0) + H_i(+1) → Ca_Y–H_i(+1)", "binding_eV": {"HSE06": 0.25, "PBE0": 0.26}}, {"reaction": "Ca_Y(-1) + H_i(+1) → Ca_Y–H_i(0)", "binding_eV": {"HSE06": 0.47, "PBE0": 0.47, "r2SCAN": 0.47, "r2SCAN_in_the_large_cell": 0.47}}, {"reaction": "Ca_Y(-1) + H_i(-1) → Ca_Y–H_i(-2)", "binding_eV": {"HSE06": -0.29, "PBE0": -0.29, "r2SCAN": -0.28, "r2SCAN_in_the_large_cell": -0.28}}], "by_fermi_level_in_HSE06": [{"fermi_level": "the host's own trapped hole's", "reaction": "Ca_Y(+1) + H_i(+1) + e⁻ → Ca_Y–H_i(+1)", "doubt": "Undecided, since in HSE06 it would move by -0.8 eV with the rearranged states that aren't counted.", "binding_eV": {"HSE06": 0.01}}, {"fermi_level": "mid-gap", "reaction": "Ca_Y(-1) + H_i(+1) → Ca_Y–H_i(0)", "binding_eV": {"HSE06": 0.47}}, {"fermi_level": "the conduction band's bottom", "reaction": "Ca_Y(-1) + H_i(-1) → Ca_Y–H_i(-2)", "binding_eV": {"HSE06": -0.29}}], "between_neutral_defects_in_HSE06": {"binding_eV": {"HSE06": 5.05}, "with_their_carriers_in_the_crystal": []}}, "stable_charges_in_HSE06": [1, 0, -2], "charge_transition_levels": [{"transition": "(+1/0)", "above_valence_band_eV": {"HSE06": 0.39, "PBE0": 0.77}, "below_conduction_band_in_HSE06_eV": 5.27}, {"transition": "(0/-2)", "above_valence_band_eV": {"HSE06": 3.87, "PBE0": 4.25, "r2SCAN": 3.04, "r2SCAN_in_the_large_cell": 3.03}, "below_conduction_band_in_HSE06_eV": 1.79}], "levels_of_metastable_charges_between": [{"transition": "(0/-1)", "above_valence_band_eV": {"HSE06": 5.63, "r2SCAN": 4.5}, "below_conduction_band_in_HSE06_eV": 0.02}, {"transition": "(-1/-2)", "above_valence_band_eV": {"HSE06": 2.1, "r2SCAN": 1.59}, "below_conduction_band_in_HSE06_eV": 3.56}], "parts_alone": {"Ca_Y": {"stable_charges_in_HSE06": [1, 0, -1], "charge_transition_levels": [{"transition": "(+1/0)", "above_valence_band_eV": {"HSE06": 0.37, "PBE0": 0.75}, "below_conduction_band_in_HSE06_eV": 5.28}, {"transition": "(0/-1)", "above_valence_band_eV": {"HSE06": 0.6, "PBE0": 0.98}, "below_conduction_band_in_HSE06_eV": 5.06}]}, "H_i": {"stable_charges_in_HSE06": [1, -1], "charge_transition_levels": [{"transition": "(+1/-1)", "above_valence_band_eV": {"HSE06": 3.49, "PBE0": 3.87, "r2SCAN": 2.67, "r2SCAN_in_the_large_cell": 2.66}, "below_conduction_band_in_HSE06_eV": 2.17}], "levels_of_metastable_charges_between": [{"transition": "(+1/0)", "above_valence_band_eV": {"HSE06": 5.18, "r2SCAN": 4.14}, "below_conduction_band_in_HSE06_eV": 0.47}, {"transition": "(0/-1)", "above_valence_band_eV": {"HSE06": 1.79, "r2SCAN": 1.19}, "below_conduction_band_in_HSE06_eV": 3.86}]}}, "states": [{"method": "HSE06", "charge": 1, "stable_for_fermi_levels_eV": [0.0, 0.39], "net_spin_μB": 1, "structure": "One H lies between the sites, with 1 O at 0.98 Å. One Ca lies on a 6-fold site of Y, with 6 O at 2.21 to 2.67 Å. Those two atoms are 3.64 Å apart. Its largest moments, in μB, are 0.80 on O.", "energy_eV": {"HSE06": 2019.3}, "of_which_Kumagai_Oba_correction_eV": 0.078, "nearest_atoms": ["H 1.07 -1.18 -0.88", "Ca -1.07 1.18 0.88", "O 0.46 -0.50 -0.52", "O 2.31 -2.50 -0.38", "O -2.58 0.11 -0.34", "O -2.55 2.33 2.12", "O -0.11 2.61 -0.70", "Y 1.37 -1.45 1.42", "O -0.10 -0.15 2.53", "O 0.39 2.90 2.26", "Y -1.42 -1.11 -1.85", "Y 1.34 1.31 -1.84", "O -0.15 -2.69 -2.80", "O 2.80 -0.14 -2.80", "O -0.07 0.19 -3.25", "Y 1.33 -4.09 -1.76", "Y 3.99 -1.76 -1.76"]}, {"method": "HSE06", "charge": 0, "stable_for_fermi_levels_eV": [0.39, 3.87], "net_spin_μB": 0, "structure": "One H lies between the sites, with 1 O at 0.98 Å. One Ca lies on a 6-fold site of Y, with 6 O at 2.28 to 2.46 Å and 1 H at 2.59 Å. Those two atoms are 2.59 Å apart.", "energy_eV": {"HSE06": 2019.688}, "of_which_Kumagai_Oba_correction_eV": 0, "nearest_atoms": ["H -0.14 -1.20 0.47", "Ca 0.14 1.20 -0.47", "O -0.80 -0.62 0.90", "O 1.13 -2.64 0.99", "O 1.27 2.65 -1.82", "O -1.41 2.48 0.73", "Y 0.18 -1.61 2.77", "O 1.65 -0.31 -1.48", "O 1.55 2.20 1.14", "O -1.30 -0.02 -1.93", "Y -2.60 -1.24 -0.49", "O -1.35 -2.84 -1.42", "Y 2.79 -1.88 -0.41", "Y 0.14 -4.22 -0.40"], "next_state_found": {"method": "HSE06", "higher_by_eV": {"HSE06": 0.02}, "net_spin_μB": 0, "structure": "One H lies between the sites, with 1 O at 0.98 Å. One Ca lies on a 6-fold site of Y, with 6 O at 2.25 to 2.75 Å. Those two atoms are 3.72 Å apart."}}, {"method": "HSE06", "charge": -1, "stable_for_fermi_levels_eV": null, "net_spin_μB": 1, "structure": "One Ca lies on a 6-fold site of Y, with 6 O at 2.36 to 2.38 Å. One H lies between the sites, with 1 O at 2.09 Å and 2 Y at 2.32 to 2.33 Å. Those two atoms are 4.15 Å apart. Its largest moments, in μB, are 0.57 on H and 0.20 on O.", "energy_eV": {"HSE06": 2025.322}, "of_which_Kumagai_Oba_correction_eV": 0.146}, {"method": "HSE06", "charge": -2, "stable_for_fermi_levels_eV": [3.87, 5.66], "net_spin_μB": 0, "structure": "One Ca lies on a 6-fold site of Y, with 6 O at 2.28 to 2.39 Å. One H lies between the sites, with 4 Y at 2.29 to 2.33 Å and 6 O at 2.53 to 2.59 Å. Those two atoms are 4.42 Å apart.", "energy_eV": {"HSE06": 2027.422}, "of_which_Kumagai_Oba_correction_eV": 0.509, "nearest_atoms": ["Ca 1.96 -0.72 -0.72", "H -1.96 0.72 0.72", "O 0.54 0.71 0.34", "Y -3.27 -0.61 -0.61", "Y -3.28 1.86 2.21", "Y -0.79 2.20 -0.61", "Y -0.43 -0.63 1.84", "O 3.49 -2.14 -1.84", "O 0.82 -2.24 0.69", "O 3.06 0.83 -2.15", "O 0.52 -1.83 -2.27", "O 3.40 0.40 0.83", "O -2.37 3.23 0.68", "O -1.98 0.28 3.23", "O -4.53 0.80 0.68", "O -2.00 -1.86 0.79", "O -1.86 0.68 -1.87"], "next_state_found": {"method": "HSE06", "higher_by_eV": {"HSE06": 0.06}, "net_spin_μB": 0, "structure": "One Ca lies on a 6-fold site of Y, with 6 O at 2.31 to 2.40 Å. One H lies between the sites, with 4 Y at 2.29 to 2.32 Å and 6 O at 2.53 to 2.60 Å. Those two atoms are 4.17 Å apart."}}, {"method": "HSE06", "charge": -3, "stable_for_fermi_levels_eV": null, "net_spin_μB": 1, "structure": "One Ca lies on a 6-fold site of Y, with 6 O at 2.31 to 2.44 Å. One H lies between the sites, with 4 Y at 2.28 to 2.35 Å and 6 O at 2.52 to 2.62 Å. Those two atoms are 4.47 Å apart. No atom near it has a moment of 0.1 μB.", "energy_eV": {"HSE06": 2033.368}, "of_which_Kumagai_Oba_correction_eV": 1.022}, {"method": "HSE06", "charge": -4, "stable_for_fermi_levels_eV": null, "net_spin_μB": 0, "structure": "One Ca lies on a 6-fold site of Y, with 6 O at 2.28 to 2.43 Å. One H lies between the sites, with 4 Y at 2.23 to 2.36 Å and 6 O at 2.54 to 2.58 Å. Those two atoms are 4.42 Å apart.", "energy_eV": {"HSE06": 2039.811}, "of_which_Kumagai_Oba_correction_eV": 1.843}], "search": {"charges_tried": [-4, -3, -2, -1, 0, 1, 2], "r2SCAN_relaxations_in_the_small_cell": 450, "r2SCAN_relaxations_in_the_main_cell": 44, "HSE06_relaxations": 23}, "host_crystal": {"lattice": "relaxed in r²SCAN", "primitive_cell_Å": ["5.3046 5.3046 5.3046", "5.3046 -5.3046 -5.3046", "-5.3046 5.3046 -5.3046"], "atoms_Å": ["Y 0.0000 0.0000 0.0000", "Y 0.0000 5.3046 0.0000", "Y 0.0000 0.0000 -5.3046", "Y 5.3046 0.0000 0.0000", "Y -2.3069 5.3046 -2.6523", "Y 7.6115 0.0000 -2.6523", "Y 2.3069 0.0000 -2.6523", "Y 2.9977 5.3046 -2.6523", "Y 2.6523 2.9977 0.0000", "Y 2.6523 2.3069 -5.3046", "Y 7.9569 2.3069 0.0000", "Y -2.6523 2.9977 -5.3046", "Y 0.0000 2.6523 -7.6115", "Y 5.3046 2.6523 2.3069", "Y 5.3046 2.6523 -2.9977", "Y 0.0000 2.6523 -2.3069", "O 1.0434 1.4936 -3.9266", "O 4.2612 3.8110 -1.3780", "O -1.0434 3.8110 -3.9266", "O 6.3480 1.4936 -1.3780", "O 1.0434 9.1156 -1.3780", "O 4.2612 -3.8110 -3.9266", "O -1.0434 6.7981 -1.3780", "O 6.3480 -1.4936 -3.9266", "O 1.3780 6.3480 -3.8110", "O 3.9266 -1.0434 -1.4936", "O 1.3780 4.2612 -1.4936", "O 3.9266 1.0434 -3.8110", "O 3.9266 6.3480 3.8110", "O 1.3780 -1.0434 -9.1156", "O 3.9266 4.2612 1.4936", "O 1.3780 1.0434 -6.7981", "O 1.4936 6.6826 1.0434", "O 3.8110 -1.3780 -6.3480", "O 3.8110 6.6826 -1.0434", "O 1.4936 -1.3780 -4.2612", "O 3.8110 3.9266 -4.2612", "O 1.4936 1.3780 -1.0434", "O 1.4936 3.9266 -6.3480", "O 3.8110 1.3780 1.0434"], "static_permittivity_in_r2SCAN_xx_yy_zz": [12.8, 12.8, 12.8], "supercells": {"small": {"atoms": 80, "nearest_image_Å": 10.6}, "main": {"atoms": 160, "nearest_image_Å": 15, "matrix": [[-1, 1, 0], [0, -1, 1], [1, 2, 1]], "k_point": [-0.02, -0.23, -0.25]}, "large": {"atoms": 320, "nearest_image_Å": 18.4}}}, "notes_on_the_results": {"notes_with_values_in_HSE06_unless_they_name_another_method": ["Ca_Y(+1) has a state in which atoms of the host have joined or left their sites to take the further holes, which isn't counted. It would lie under the less positive charges for a Fermi level below 0.87 eV. The state that is given lies 0.76 eV above it.", "In HSE06 the host traps a hole by itself, 0.13 eV from the band's edge, so a further one that a defect holds no more than 0.05 eV deeper isn't counted."]}, "run_times": ["search of many r²SCAN relaxations, four at a time, in the small cell, 10 runs (80 to 81 atoms): 891 to 2,162 s each on 16 vCPUs (AMD EPYC).", "r²SCAN relaxation, in the main cell, 45 runs: 56 to 336 s each on 8 vCPUs (AMD EPYC).", "HSE06 band edges, in the primitive cell (40 atoms): 18 s on 32 vCPUs (AMD EPYC).", "r²SCAN band edges, in the primitive cell, 2 runs (40 atoms): 7 to 10 s each on 32 vCPUs (AMD EPYC).", "HSE06 relaxation, in the main cell, 24 runs: 6 to 29 s each on one H100.", "r²SCAN relaxation, in the large cell, 4 runs: 5 to 12 s each on one H100.", "PBE0 relaxation, in the main cell, 5 runs: 6 to 13 s each on one H100.", "PBE0 band edges, in the primitive cell (40 atoms): 13 s on 32 vCPUs (AMD EPYC)."]}